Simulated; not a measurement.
{"formula": "Sr2Nb2O7", "space_group": "Cmcm", "property": "electronic permittivity and Born charges", "method": {"name": "HSE06 perturbation theory, with the ions held, on the structure from r²SCAN", "program": "dft", "known_error": "In our tests of HSE06 on 19 crystals without moments, the electronic permittivity was typically 2% from the measured one, and at worst 35% too low."}, "notes": ["The indices and the reflectance, at normal incidence, hold well below the gap and above the vibrations, and the polarisability is by Clausius and Mossotti's relation. A single permittivity is a mean over directions, and the single index and the reflectance follow from the mean electronic permittivity. The principal indices are listed lowest first, and the birefringence is their spread.", "Tensors have x along a and y in the plane of a and b, and a Born tensor is that of the atom at its site's listed position, with a row for each direction of the field. An element's sites are numbered in the structure's order.", "The remaining notes are on the crystal's structure and ground state.", "The gap in r²SCAN is typically 20 to 30% too narrow, by our tests."], "caution": "Some of these results are doubtful; see the notes after them.", "structure": {"cell": {"a": 3.968, "b": 27.192, "c": 5.706}, "sites": [["Sr", "4c", 0, 0.2881, 0.25], ["Sr", "4c", 0, 0.5528, 0.25], ["Nb", "4c", 0, 0.1608, 0.25], ["Nb", "4c", 0, 0.9444, 0.25], ["O", "4a", 0, 0, 0], ["O", "4c", 0, 0.4528, 0.25], ["O", "4c", 0, 0.6504, 0.25], ["O", "8f", 0, 0.0997, 0.0071], ["O", "8f", 0, 0.2072, 0.0117]], "relaxed_in": "r²SCAN", "starting_structure": "a guess, made by putting other elements into another crystal's structure, and relaxing or resizing it with learned potentials"}, "values": {"electronic_permittivity": 4.2, "refractive_index": 2.05, "principal_refractive_indices": [1.986, 2.075, 2.083], "birefringence": 0.098, "reflectance_below_the_gap": 0.118, "electronic_polarisability_Å3_per_formula_unit": 19.0, "electronic_permittivity_tensor": [[4.34, 0, 0], [0, 3.94, 0], [0, 0, 4.31]], "born_charges_e": [{"site": "Sr1", "mean": 2.73, "tensor": [[2.57, 0, 0], [0, 2.84, 0], [0, 0, 2.78]]}, {"site": "Sr2", "mean": 2.42, "tensor": [[2.53, 0, 0], [0, 2.1, 0], [0, 0, 2.62]]}, {"site": "Nb1", "mean": 6.96, "tensor": [[7.76, 0, 0], [0, 6.69, 0], [0, 0, 6.44]]}, {"site": "Nb2", "mean": 7.38, "tensor": [[7.84, 0, 0], [0, 5.99, 0], [0, 0, 8.32]]}, {"site": "O1", "mean": -2.9, "tensor": [[-1.97, 0, 0], [0, -3.07, 1.51], [0, 1.84, -3.66]]}, {"site": "O2", "mean": -3.03, "tensor": [[-6.02, 0, 0], [0, -1.33, 0], [0, 0, -1.74]]}, {"site": "O3", "mean": -2.98, "tensor": [[-6.01, 0, 0], [0, -1.65, 0], [0, 0, -1.29]]}, {"site": "O4", "mean": -2.85, "tensor": [[-1.63, 0, 0], [0, -3.05, -1.84], [0, -2.0, -3.87]]}, {"site": "O5", "mean": -2.44, "tensor": [[-1.71, 0, 0], [0, -2.74, 1.09], [0, 1.16, -2.86]]}]}, "measured": ["Measured on Sr2Nb2O7 (Cmc21): refractive index 2.16 (at 589 nm, middle principal value).", "Measured on Sr2Nb2O7 (Cmc21): refractive index 2.17 (at 589 nm, greatest principal value)."], "ground_state": {"method": "r²SCAN", "program": "dft", "energy_above_hull_meV_per_atom": 6, "magnetic_order": "none"}, "notes_on_the_results": {"notes": ["The structure's stability wasn't tested in HSE06. In r²SCAN a vibration at Γ is imaginary, at 61i cm⁻¹.", "The remaining notes are on the crystal's structure and ground state.", "The crystal lies 6 meV per atom above another structure of this formula, in space group Pna2_1."]}, "run_times": {"this_property": ["HSE06 single point (22 atoms, 20 k-points): 20 s on 16 vCPUs (AMD EPYC).", "HSE06 DFPT permittivity and Born charges with their ground state (22 atoms, 20 k-points): 11 min on 16 vCPUs (AMD EPYC).", "Together these used 2.9 vCPU-hours."]}}